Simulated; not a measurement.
{"formula": "Li3YSe3", "space_group": "R-3", "property": "Bader charges", "method": {"name": "r²SCAN, with Bader's analysis of the density", "program": "our DFT code", "known_error": "In our tests on over 100 crystals, our DFT code's and VASP's mean charges of an element differed by 0.01 e in the median, and by about 0.3 e at most, in perchlorates, where our DFT code's match a calculation with all the electrons."}, "notes": ["A Bader charge is not an oxidation state: in a salt it's usually smaller, and in an alloy it also counts how the atoms share the space.", "Our own script averages the atoms' charges, and gives any maximum of the density on a bond between two like atoms of a non-metal or metalloid to those atoms.", "The remaining notes are on the crystal's structure and ground state.", "The gap in r²SCAN is typically 20 to 30% too narrow, by our tests."], "values": {"mean_charges_e": {"Li": 0.88, "Y": 1.98, "Se": -1.54}, "mean_basin_volumes_Å3": {"Li": 3.8, "Y": 15.2, "Se": 42.4}}, "structure": {"cell": {"a": 7.294, "c": 20.163}, "sites": [["Li", "18f", 0.0091, 0.3069, 0.1212], ["Y", "6c", 0, 0, 0.3339], ["Se", "18f", 0.0042, 0.3635, 0.9171]], "relaxed_in": "r²SCAN", "starting_structure": "a calculated one from the Alexandria database"}, "ground_state": {"method": "r²SCAN", "program": "our DFT code", "energy_above_hull_meV_per_atom": 24, "magnetic_order": "none"}, "run_times": {"this_property": ["Our DFT code, r²SCAN single point with Bader charges (14 atoms, 5×5×5 k-mesh): 37 s on 4 vCPUs (Intel Xeon)."]}}